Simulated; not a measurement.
{"formula": "Ca3Fe4V6O24", "space_group": "P-1", "property": "effective masses", "method": {"name": "r²SCAN+U without spin–orbit coupling or phonons, as the bare bands' conductivity masses, averaged over each edge's carriers at 300 K", "program": "The DFT code and BoltzTraP2 26.3.1"}, "notes": ["A carrier's mass is the harmonic mean over directions.", "The distance to the next band is the least at one k-point, among the states within 0.1 eV of the edge.", "The moments are held in their order, which a real crystal may have lost at 300 K. Another order, even of nearly the same energy, can halve or double a heavy mass.", "Values are capped at 50 mₑ. A heavier mass is only rough, and the interpolation's noise can make it far too light.", "These masses can depend strongly on the U, and with the same U two codes differed by a quarter in one of our tests. Real carriers in such a crystal may hop as small polarons, which are left out.", "Coordinates of k are in the reciprocal axes of the conventional cell.", "The remaining notes are on the crystal's structure and ground state.", "In our tests on oxides, the gap in r²SCAN with a U missed measured ones by 0.5 eV on average, and was about as often too wide as too narrow.", "r²SCAN+U can choose the wrong magnetic order, or give one to a crystal that really has none."], "caution": "Some of these results are doubtful; see the notes after them.", "values": {"electron_mass_mₑ": 18, "electron_masses_by_direction_mₑ": {"at 4° from [111]": 9.9, "at 13° from a": 20, "at 12° from [01−1]": "over 50"}, "electron_density_of_states_mass_mₑ": 15, "effective_density_of_conduction_states_at_300_K_per_cm3": 1.5e+21, "conduction_bottom_at": "zone-boundary point k = (−0.5, 0.5, 0.5)", "distance_to_the_next_conduction_band_of_its_spin_eV": 0.01, "hole_mass_mₑ": 20, "hole_masses_by_direction_mₑ": {"at 14° from [1−10]": 11, "at 19° from c": 31, "at 25° from [110]": 38}, "hole_density_of_states_mass_mₑ": 17, "effective_density_of_valence_states_at_300_K_per_cm3": 1.7e+21, "valence_top_at": "near k = (−0.37, 0.17, 0.58)", "distance_to_the_next_valence_band_of_its_spin_eV": 0.01}, "structure": {"cell": {"a": 6.768, "b": 8.535, "c": 9.957, "alpha": 106.28, "beta": 105.99, "gamma": 104.67}, "sites": [["Ca", "1a", 0, 0, 0], ["Ca", "2i", 0.2992, 0.8145, 0.2971], ["Fe", "2i", 0.0462, 0.7063, 0.5257], ["Fe", "2i", 0.3743, 0.4568, 0.1028], ["V", "2i", 0.1141, 0.5948, 0.8349], ["V", "2i", 0.2052, 0.1592, 0.7584], ["V", "2i", 0.394, 0.249, 0.3659], ["O", "2i", 0.0073, 0.2099, 0.6448], ["O", "2i", 0.0752, 0.552, 0.6445], ["O", "2i", 0.1247, 0.5196, 0.1506], ["O", "2i", 0.1647, 0.8014, 0.923], ["O", "2i", 0.1765, 0.9486, 0.6834], ["O", "2i", 0.2028, 0.217, 0.9397], ["O", "2i", 0.2433, 0.313, 0.466], ["O", "2i", 0.2384, 0.0412, 0.2419], ["O", "2i", 0.3348, 0.5398, 0.9254], ["O", "2i", 0.3621, 0.7571, 0.519], ["O", "2i", 0.4311, 0.368, 0.2579], ["O", "2i", 0.4536, 0.2839, 0.7687]], "relaxed_in": "r²SCAN+U (U = 2.5 eV on Fe and 1 eV on V)", "starting_structure": "a calculated one from the Materials Project"}, "ground_state": {"method": "r²SCAN+U", "program": "dft", "energy_above_hull_meV_per_atom": 14, "magnetic_order": "antiferromagnetic"}, "notes_on_the_results": {"notes": ["Electrons, whose edge lies at the zone-boundary point k = (−0.5, 0.5, 0.5): 9.90 mₑ at 4° from [111], 20.0 at 13° from a and 89 at 12° from [01−1], with a harmonic mean of 18.5. Their density-of-states mass, with all bands and valleys, is 15.2 mₑ. At the edge's own wavevector, the next band of its spin lies 0.03 eV higher. Among the states within 0.1 eV of the edge, that vertical distance falls to about 0.01 eV."], "on_the_method": {"known_error": "We have no test on magnets or on bands as narrow as its electrons' and holes', whose masses depend strongly on the functional and the U, and whose real carriers often hop as small polarons."}}, "run_times": {"this_property": ["r²SCAN+U single point with band energies, 9 runs (37 atoms, 96 k-points, spin-polarised): from 62 s (bands at 2 k-points) to 4.7 min (bands at 160 k-points) on 16 vCPUs (AMD EPYC), summing to 29 min.", "BoltzTraP2, band interpolation and Boltzmann transport (37 atoms, 30 bands, 362 irreducible k-points): 9 s on 4 vCPUs (Intel Xeon).", "Together these used 7.7 vCPU-hours."]}}